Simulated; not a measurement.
{"material": "amorphous SiO₂/largely crystalline HfO₂ with an oxide layer of 75% Yb and 25% Mg", "family": "dipole layers between amorphous silica and largely crystalline hafnia", "design": {"dopant": "Mg", "codopant": "Yb", "share": 75}, "added_cations_1e14_per_cm2": {"Mg": 1.81, "Yb": 5.44}, "method": "Learned potentials made this structure. NEP89 quenched the two films, and PET-MAD relaxed them, and then, with every mass set to 25 u, melted the middle of the stack at 5000 K, held it at 3200 K for 4.5 ps, cooled it to 1400 K in 9 ps and then to 100 K, and relaxed it. r²SCAN in VASP at 420 eV (PAW, Γ point, dipole correction) then relaxed it for up to 12 steps, towards 0.12 eV/Å. Atoms tagged 0 stayed where the potentials put them, and those tagged 2 moved as one body. A threshold shift is the vacuum step of a blank, which is the same stack with a layer of HfO₂, less this stack's. The learned potential is poor for open 4f shells, so it melted Lu in place of Yb, and only the DFT relaxation tells the two apart. There Yb is trivalent, with its 4f electrons held in the core, so their levels are left out of the gap. Our DFT code has no PAW file of Eu, Gd or Yb with 4f in the core, so VASP calculated these cells. The undoped ones are our DFT code's.", "check_against_measurements": "This method missed its check: for six elements, differences between mean shifts were 0.32 V off, where 0.25 was allowed and predicting no change gives 0.44. That supports a large change's direction, and not its size. The other quantities are unchecked. No measured shift was compared for Yb.", "limits": "There is no silicon channel, gate metal or fixed charge, and the layer was put at the interface by hand. The potentials have no explicit long-range electrostatics. PET-MAD's energies favour large dipoles more than r²SCAN's do, so it probably exaggerates differences between layers. The slab's free faces can set its gap. The melt's height is fixed by an assumed volume for each oxide, which the added thickness mostly repeats.", "note": "This is one small glass. Its step scatters from glass to glass by 0.6 to 1.2 V, depending on the layer, so only the mean of many is a prediction. A state's shares are of its weight inside VASP's PAW spheres, and another division would give other shares.", "zero_of_the_shifts": "The blank only adds HfO₂ to HfO₂, which should shift nothing, yet its vacuum step lies 0.26 ± 0.05 V from that of the stack with no layer, for an unknown cause. So the zero of these shifts is unsure by about that much, and those from the blank were mostly more negative than the measured ones.", "threshold_shift_of_all_cells_V": {"mean": -0.277, "standard_error": 0.067, "cells": 126, "mean_from_the_stack_with_no_layer": -0.003}, "r2SCAN": {"vacuum_step_hafnia_less_silica_eV": -0.094, "slab_gap_eV": 3.824, "highest_filled_state_shares": {"Si": 0.0, "O": 0.94, "Hf": 0.06, "Mg": 0.0, "Yb": 0.0}, "lowest_empty_state_shares": {"Si": 0.06, "O": 0.29, "Hf": 0.37, "Mg": 0.02, "Yb": 0.27}, "threshold_shift_V": -1.434, "largest_force_left_eV_per_angstrom": 0.229, "dopants": {"Mg": {"effective_coordination_number": 4.23, "oxygen_bond_angstrom": 2.041, "share_of_its_oxygens_on_Si": 0.78, "share_of_its_oxygens_on_Hf": 0.56}, "Yb": {"effective_coordination_number": 5.0, "oxygen_bond_angstrom": 2.196, "share_of_its_oxygens_on_Si": 0.37, "share_of_its_oxygens_on_Hf": 0.81}}, "Si_O_Si_bridges": 39, "oxygens_on_one_Si": 18, "O_O_bonds": 0}, "structure_from_the_learned_potentials": {"cell_angstrom": [10.5, 10.5, 29.0], "elements": "Si O O O O O O O O O Si O Si O O Si Si Si O O O O Si O O O O O Si O O Si O O O Si Si O O O O O O O O Si O Si O O Si Si Si O Si Si Si Si O O Si O O Si O O O Si O O Si O O O Hf Hf Hf O O Hf Hf O O O O Hf O O O Hf O O Hf O O O Hf O O Hf Hf Hf O Hf O O O O Hf O Hf O O O Hf Hf O O O O Hf O Hf O Hf O O O O Hf O O O O O O O Hf O O O O Hf Hf O Mg Yb Mg O Yb O O O Yb Yb O O O O Yb Yb O O", "tags": "1011111110001011000010010010010011111100010010001011111110001100110001112112111111112222111212121212212112212222211121222121221212221121112112221111111111111111111", "positions_angstrom": [[7.116, 3.89, 15.845], [1.604, 3.578, 8.678], [6.36, 2.702, 10.619], [1.611, 5.091, 10.746], [8.289, 4.325, 10.945], [8.765, 1.843, 9.761], [0.116, 0.639, 12.718], [5.302, 5.034, 10.82], [8.408, 9.81, 9.969], [5.848, 6.997, 9.041], [1.526, 3.075, 7.145], [8.261, 9.441, 5.414], [7.979, 2.736, 10.905], [1.726, 1.472, 7.08], [9.708, 6.068, 12.186], [2.074, 6.636, 10.884], [8.939, 3.014, 6.06], [4.393, 4.19, 7.087], [9.164, 0.213, 7.537], [5.529, 4.785, 6.028], [5.685, 9.108, 10.515], [5.599, 0.946, 6.242], [9.341, 0.075, 5.919], [1.122, 7.747, 10.133], [7.541, 5.536, 7.598], [2.897, 3.779, 6.481], [3.69, 1.368, 15.422], [0.413, 10.182, 5.657], [8.28, 0.438, 8.857], [0.893, 10.445, 10.409], [4.138, 5.215, 8.32], [7.196, 8.347, 6.046], [3.587, 3.31, 10.263], [7.25, 6.753, 12.061], [4.494, 0.89, 10.579], [1.298, 0.932, 11.683], [1.586, 9.22, 9.543], [7.144, 5.424, 15.274], [1.435, 9.415, 7.897], [3.192, 10.084, 6.009], [8.231, 4.339, 5.356], [8.335, 1.957, 12.297], [5.116, 2.912, 7.783], [6.744, 0.899, 8.572], [8.418, 6.673, 9.763], [7.1, 5.345, 6.038], [7.702, 2.66, 7.084], [7.386, 6.855, 8.542], [3.086, 9.312, 10.112], [7.171, 6.848, 5.358], [2.0, 3.612, 10.218], [4.736, 5.98, 9.595], [4.314, 1.048, 12.17], [5.275, 9.732, 15.973], [4.523, 9.956, 9.815], [8.451, 5.937, 11.221], [8.728, 9.033, 14.452], [1.708, 10.411, 6.641], [7.702, 8.119, 7.575], [9.097, 1.572, 5.268], [5.0, 3.446, 11.024], [2.73, 0.673, 12.494], [4.488, 10.1, 8.238], [6.295, 1.896, 7.38], [2.384, 6.887, 12.469], [1.3, 2.468, 11.138], [5.653, 8.899, 6.064], [4.717, 10.113, 6.629], [10.487, 3.394, 6.571], [4.591, 2.679, 12.511], [3.588, 6.784, 13.536], [3.528, 6.806, 10.204], [4.657, 6.004, 23.732], [0.802, 5.931, 20.052], [5.664, 7.75, 19.116], [6.096, 9.508, 22.205], [0.262, 0.785, 19.357], [0.715, 2.649, 15.074], [8.873, 10.409, 15.286], [7.041, 0.842, 19.506], [0.841, 4.413, 16.007], [4.955, 0.954, 18.483], [6.135, 2.557, 20.101], [3.128, 7.556, 14.955], [2.216, 6.006, 23.681], [0.846, 2.507, 22.2], [9.908, 9.506, 23.732], [4.981, 0.757, 21.914], [7.456, 8.121, 18.049], [5.451, 1.027, 16.612], [1.071, 9.564, 20.07], [10.23, 7.757, 21.917], [6.366, 8.522, 12.211], [4.982, 7.756, 21.918], [2.929, 4.228, 16.171], [10.232, 4.257, 21.916], [1.039, 7.875, 15.778], [2.216, 2.507, 23.673], [0.609, 3.797, 17.821], [8.762, 4.255, 23.309], [6.099, 2.506, 22.21], [7.185, 4.225, 19.551], [9.908, 6.006, 23.732], [7.864, 6.313, 17.103], [2.156, 0.836, 18.471], [4.982, 4.255, 21.918], [2.257, 0.754, 21.718], [0.912, 6.006, 14.753], [0.847, 6.007, 22.206], [2.216, 9.51, 23.678], [3.509, 4.254, 23.306], [7.467, 2.509, 23.688], [7.51, 4.252, 21.725], [5.198, 0.005, 13.004], [10.285, 4.26, 19.5], [8.822, 9.739, 17.41], [7.509, 0.762, 21.725], [0.73, 2.54, 20.151], [7.508, 7.756, 21.724], [4.657, 9.506, 23.729], [3.51, 0.755, 23.303], [6.07, 6.002, 20.006], [6.096, 6.005, 22.208], [6.029, 9.633, 20.047], [3.511, 7.755, 23.307], [7.466, 9.51, 23.678], [1.842, 9.714, 15.563], [2.259, 4.258, 21.719], [10.395, 8.399, 17.344], [8.761, 7.756, 23.308], [9.91, 2.505, 23.729], [10.23, 0.756, 21.914], [3.736, 8.431, 19.172], [8.673, 5.516, 18.937], [4.657, 2.504, 23.732], [5.296, 6.621, 17.392], [8.66, 2.858, 19.482], [3.749, 6.055, 16.312], [7.467, 6.007, 23.68], [9.593, 5.732, 16.357], [5.829, 2.928, 15.574], [2.259, 7.756, 21.723], [0.846, 9.506, 22.204], [8.762, 0.756, 23.308], [4.75, 7.857, 13.145], [4.075, 3.296, 14.681], [9.214, 6.227, 14.204], [9.059, 0.118, 11.566], [10.154, 8.266, 14.251], [3.802, 9.734, 14.58], [7.319, 0.734, 17.463], [8.863, 10.338, 19.349], [8.058, 9.408, 12.997], [9.422, 1.755, 14.225], [1.705, 1.145, 16.44], [6.989, 4.304, 17.458], [7.969, 7.896, 15.331], [2.146, 6.766, 17.244], [4.102, 5.393, 14.176], [1.672, 7.671, 19.281], [3.556, 0.034, 19.803], [8.467, 3.217, 15.32], [10.282, 0.708, 17.403]]}, "structure_after_r2SCAN": {"cell_angstrom": [10.5, 10.5, 29.0], "elements": "Si O O O O O O O O O Si O Si O O Si Si Si O O O O Si O O O O O Si O O Si O O O Si Si O O O O O O O O Si O Si O O Si Si Si O Si Si Si Si O O Si O O Si O O O Si O O Si O O O Hf Hf Hf O O Hf Hf O O O O Hf O O O Hf O O Hf O O O Hf O O Hf Hf Hf O Hf O O O O Hf O Hf O O O Hf Hf O O O O Hf O Hf O Hf O O O O Hf O O O O O O O Hf O O O O Hf Hf O Mg Yb Mg O Yb O O O Yb Yb O O O O Yb Yb O O", "tags": "1011111110001011000010010010010011111100010010001011111110001100110001112112111111112222111212121212212112212222211121222121221212221121112112221111111111111111111", "positions_angstrom": [[6.942, 4.152, 15.71], [1.604, 3.578, 8.678], [6.295, 2.777, 10.55], [1.55, 5.16, 10.705], [8.198, 4.414, 10.818], [8.723, 1.878, 9.748], [0.018, 0.792, 12.692], [5.246, 5.123, 10.854], [8.435, 9.83, 9.972], [5.848, 6.997, 9.041], [1.526, 3.075, 7.145], [8.261, 9.441, 5.414], [7.91, 2.828, 10.838], [1.726, 1.472, 7.08], [9.692, 6.041, 12.157], [2.002, 6.707, 10.828], [8.939, 3.014, 6.06], [4.393, 4.19, 7.087], [9.164, 0.213, 7.537], [5.529, 4.785, 6.028], [5.667, 9.153, 10.51], [5.599, 0.946, 6.242], [9.341, 0.075, 5.919], [1.049, 7.812, 10.087], [7.541, 5.536, 7.598], [2.897, 3.779, 6.481], [3.537, 1.614, 15.299], [0.413, 10.182, 5.657], [8.28, 0.438, 8.857], [0.887, 10.532, 10.391], [4.138, 5.215, 8.32], [7.196, 8.347, 6.046], [3.546, 3.396, 10.256], [7.289, 6.862, 12.051], [4.442, 0.943, 10.544], [1.229, 1.023, 11.676], [1.551, 9.278, 9.546], [7.004, 5.659, 15.083], [1.435, 9.415, 7.897], [3.192, 10.084, 6.009], [8.231, 4.339, 5.356], [8.244, 2.113, 12.258], [5.116, 2.912, 7.783], [6.744, 0.899, 8.572], [8.445, 6.736, 9.734], [7.1, 5.345, 6.038], [7.702, 2.66, 7.084], [7.386, 6.855, 8.542], [3.054, 9.346, 10.122], [7.171, 6.848, 5.358], [1.962, 3.681, 10.218], [4.694, 6.023, 9.586], [4.261, 1.137, 12.136], [5.076, 9.979, 15.939], [4.491, 9.99, 9.818], [8.441, 5.994, 11.181], [8.566, 9.257, 14.365], [1.708, 10.411, 6.641], [7.702, 8.119, 7.575], [9.097, 1.572, 5.268], [4.957, 3.528, 11.015], [2.672, 0.761, 12.466], [4.488, 10.1, 8.238], [6.295, 1.896, 7.38], [2.292, 7.015, 12.395], [1.25, 2.558, 11.14], [5.653, 8.899, 6.064], [4.717, 10.113, 6.629], [10.487, 3.394, 6.571], [4.544, 2.76, 12.472], [3.467, 6.947, 13.49], [3.452, 6.848, 10.122], [4.402, 6.396, 23.542], [0.54, 6.3, 19.888], [5.492, 8.15, 18.954], [5.84, 9.899, 22.015], [0.089, 1.15, 19.208], [0.555, 2.914, 14.981], [8.682, 10.624, 15.211], [6.894, 1.284, 19.355], [0.645, 4.676, 15.914], [4.774, 1.352, 18.307], [5.861, 2.94, 19.939], [2.993, 7.785, 14.86], [1.96, 6.398, 23.49], [0.59, 2.898, 22.01], [9.652, 9.898, 23.541], [4.726, 1.149, 21.724], [7.276, 8.446, 17.878], [5.309, 1.307, 16.475], [0.848, 9.92, 19.898], [9.975, 8.148, 21.727], [6.31, 8.595, 12.216], [4.727, 8.147, 21.728], [2.713, 4.493, 16.163], [9.976, 4.649, 21.726], [0.865, 8.145, 15.699], [1.96, 2.899, 23.483], [0.344, 4.168, 17.722], [8.506, 4.647, 23.118], [5.843, 2.898, 22.02], [6.889, 4.594, 19.393], [9.652, 6.398, 23.541], [7.637, 6.62, 16.945], [1.978, 1.234, 18.362], [4.726, 4.647, 21.727], [2.002, 1.146, 21.528], [0.785, 6.284, 14.718], [0.591, 6.399, 22.015], [1.96, 9.902, 23.488], [3.254, 4.646, 23.116], [7.211, 2.901, 23.497], [7.254, 4.644, 21.534], [5.13, 0.088, 12.972], [10.002, 4.64, 19.377], [8.645, 10.062, 17.34], [7.254, 1.153, 21.534], [0.446, 2.926, 19.987], [7.253, 8.148, 21.534], [4.401, 9.897, 23.539], [3.254, 1.146, 23.113], [5.827, 6.39, 19.837], [5.84, 6.397, 22.017], [5.845, 10.037, 19.862], [3.255, 8.146, 23.117], [7.211, 9.901, 23.488], [1.695, 9.971, 15.49], [2.004, 4.65, 21.529], [10.157, 8.682, 17.174], [8.505, 8.147, 23.117], [9.654, 2.897, 23.538], [9.975, 1.147, 21.723], [3.572, 8.834, 19.021], [8.4, 5.85, 18.786], [4.401, 2.895, 23.542], [5.126, 6.936, 17.259], [8.349, 3.191, 19.33], [3.541, 6.319, 16.273], [7.211, 6.399, 23.49], [9.362, 5.984, 16.212], [5.659, 3.184, 15.443], [2.003, 8.148, 21.533], [0.591, 9.898, 22.014], [8.506, 1.148, 23.118], [4.676, 7.935, 13.062], [3.875, 3.551, 14.667], [9.014, 6.441, 14.1], [8.958, 0.264, 11.552], [9.985, 8.486, 14.168], [3.646, 9.94, 14.531], [7.151, 1.037, 17.317], [8.686, 10.728, 19.227], [7.933, 9.619, 12.9], [9.28, 1.973, 14.175], [1.558, 1.434, 16.323], [6.758, 4.619, 17.3], [7.724, 8.099, 15.123], [1.99, 7.124, 17.182], [3.924, 5.56, 14.166], [1.523, 8.03, 19.204], [3.413, 0.436, 19.651], [8.288, 3.42, 15.233], [10.134, 0.997, 17.26]]}, "run_times": ["melt and quench of 2 cells with the learned potential PET-MAD, 64 runs (163 atoms): 2,110 to 5,695 s each on 4 vCPUs (AMD EPYC, Intel Xeon).", "r²SCAN relaxation in VASP, 128 runs (163 atoms): 940 to 15,876 s each on 16 vCPUs (AMD EPYC, Intel Xeon).", "HSE06 single point in VASP, 4 runs (163 atoms): 1,570 to 2,206 s each on 16 vCPUs (AMD EPYC)."]}